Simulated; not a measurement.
{"series": "Ions by the loss of I from CFIX, in the gas", "what_changes": "the ligand X", "about": "These values are gathered from the members' own records, and the series may have further members that aren't given here. A pair of members is compared in the methods that have both. The methods disagree on it if two put it in opposite orders, each by more than any stated margin, and it's otherwise too close to tell if one is within that margin. Signs are counted likewise. A percentage is null where the mean size is within the margin. Agreement between methods doesn't show that they're right.", "quantities": [{"quantity": "the threshold at 0 K of dissociative attachment, with the electron on what is lost, in eV", "methods_and_checks": ["A threshold is the least energy that an electron has to bring for the parts at rest, with no barrier or resonance calculated, and a negative one means that the step gives out energy. Single points in PySCF, in a triple-zeta basis with diffuse functions (quadruple zeta for CCSD(T)), on ωB97X-D3(BJ) structures, with a shared spin–orbit shift and, unless the value is vertical, zero-point energy. A member may never have been made. Each ion has the lowest form that any start reached. Other isomers weren't searched for, and may lie lower. Thresholds of attachment aren't checked against measurements."], "members": [{"member": "e⁻ + CHFI → CHF + I⁻ (X = H)", "ωB97M-V": -0.94, "PBE0-D3(BJ)": -0.51, "r²SCAN-D4": -0.58, "B2GP-PLYP-D3(BJ)": -0.75, "CCSD(T)": -0.93}, {"member": "e⁻ + CFClI → CFCl + I⁻ (X = Cl)", "ωB97M-V": -1.82, "PBE0-D3(BJ)": -1.44, "r²SCAN-D4": -1.47, "B2GP-PLYP-D3(BJ)": -1.6, "CCSD(T)": -1.79}, {"member": "e⁻ + CFBrI → CFBr + I⁻ (X = Br)", "ωB97M-V": -1.76, "PBE0-D3(BJ)": -1.41, "r²SCAN-D4": -1.46, "B2GP-PLYP-D3(BJ)": -1.54, "CCSD(T)": -1.73}], "agreement": {"margin": 0.05, "all methods": {"on_each_member's_sign": {"agree": 3, "disagree": 0}, "on_each_pair's_order": {"agree": 2, "disagree": 0, "too_close_to_tell": 1}}, "PBE0-D3(BJ) against ωB97M-V": {"on_each_member's_sign": {"agree": 3, "disagree": 0}, "on_each_pair's_order": {"agree": 2, "disagree": 0, "too_close_to_tell": 1}, "mean_difference": 0.387, "mean_absolute_difference_as_percent_of_the_mean_size": 25.7, "mean_absolute_difference_in_changes_between_members_as_percent_of_their_mean_size": 9.1}, "r²SCAN-D4 against ωB97M-V": {"on_each_member's_sign": {"agree": 3, "disagree": 0}, "on_each_pair's_order": {"agree": 2, "disagree": 0, "too_close_to_tell": 1}, "mean_difference": 0.337, "mean_absolute_difference_as_percent_of_the_mean_size": 22.3, "mean_absolute_difference_in_changes_between_members_as_percent_of_their_mean_size": 6.8}, "B2GP-PLYP-D3(BJ) against ωB97M-V": {"on_each_member's_sign": {"agree": 3, "disagree": 0}, "on_each_pair's_order": {"agree": 3, "disagree": 0}, "mean_difference": 0.21, "mean_absolute_difference_as_percent_of_the_mean_size": 13.9, "mean_absolute_difference_in_changes_between_members_as_percent_of_their_mean_size": 3.4}, "CCSD(T) against ωB97M-V": {"on_each_member's_sign": {"agree": 3, "disagree": 0}, "on_each_pair's_order": {"agree": 3, "disagree": 0}, "mean_difference": 0.0233, "mean_absolute_difference_as_percent_of_the_mean_size": 1.5, "mean_absolute_difference_in_changes_between_members_as_percent_of_their_mean_size": 2.3}}}, {"quantity": "the threshold at 0 K of dissociative ionisation, in eV", "methods_and_checks": ["A threshold is the least energy that an electron has to bring for the parts at rest, with no barrier or resonance calculated, and a negative one means that the step gives out energy. Single points in PySCF, in a triple-zeta basis with diffuse functions (quadruple zeta for CCSD(T)), on ωB97X-D3(BJ) structures, with a shared spin–orbit shift and, unless the value is vertical, zero-point energy. A member may never have been made. Each ion has the lowest form that any start reached. Other isomers weren't searched for, and may lie lower. The check that follows covers only the members that are marked as within it. On 16 measured thresholds of dissociative ionisation (of halomethanes, three hydrides and three carbonyls), ωB97M-V is off by a mean of 0.25 eV (2.1%), which passes the limit of 3% that was set beforehand, as do its trends."], "members": [{"member": "e⁻ + CFClI → CFCl⁺ + I + 2 e⁻ (X = Cl)", "ωB97M-V": 11.22, "PBE0-D3(BJ)": 11.43, "r²SCAN-D4": 11.36, "B2GP-PLYP-D3(BJ)": 11.29, "CCSD(T)": 11.31}, {"member": "e⁻ + CFBrI → CFBr⁺ + I + 2 e⁻ (X = Br)", "ωB97M-V": 11.01, "PBE0-D3(BJ)": 11.2, "r²SCAN-D4": 11.14, "B2GP-PLYP-D3(BJ)": 11.08, "CCSD(T)": 11.08}], "agreement": {"margin": 0.05, "all methods": {"on_each_member's_sign": {"agree": 2, "disagree": 0}, "on_each_pair's_order": {"agree": 1, "disagree": 0}}, "PBE0-D3(BJ) against ωB97M-V": {"on_each_member's_sign": {"agree": 2, "disagree": 0}, "on_each_pair's_order": {"agree": 1, "disagree": 0}, "mean_difference": 0.2, "mean_absolute_difference_as_percent_of_the_mean_size": 1.8, "mean_absolute_difference_in_changes_between_members_as_percent_of_their_mean_size": 9.5}, "r²SCAN-D4 against ωB97M-V": {"on_each_member's_sign": {"agree": 2, "disagree": 0}, "on_each_pair's_order": {"agree": 1, "disagree": 0}, "mean_difference": 0.135, "mean_absolute_difference_as_percent_of_the_mean_size": 1.2, "mean_absolute_difference_in_changes_between_members_as_percent_of_their_mean_size": 4.8}, "B2GP-PLYP-D3(BJ) against ωB97M-V": {"on_each_member's_sign": {"agree": 2, "disagree": 0}, "on_each_pair's_order": {"agree": 1, "disagree": 0}, "mean_difference": 0.07, "mean_absolute_difference_as_percent_of_the_mean_size": 0.6, "mean_absolute_difference_in_changes_between_members_as_percent_of_their_mean_size": 0.0}, "CCSD(T) against ωB97M-V": {"on_each_member's_sign": {"agree": 2, "disagree": 0}, "on_each_pair's_order": {"agree": 1, "disagree": 0}, "mean_difference": 0.08, "mean_absolute_difference_as_percent_of_the_mean_size": 0.7, "mean_absolute_difference_in_changes_between_members_as_percent_of_their_mean_size": 9.5}}}, {"quantity": "the threshold at 0 K of dissociative attachment, with the electron on what remains, in eV", "methods_and_checks": ["A threshold is the least energy that an electron has to bring for the parts at rest, with no barrier or resonance calculated, and a negative one means that the step gives out energy. Single points in PySCF, in a triple-zeta basis with diffuse functions (quadruple zeta for CCSD(T)), on ωB97X-D3(BJ) structures, with a shared spin–orbit shift and, unless the value is vertical, zero-point energy. A member may never have been made. Each ion has the lowest form that any start reached. Other isomers weren't searched for, and may lie lower. Thresholds of attachment aren't checked against measurements."], "members": [{"member": "e⁻ + CFClI → CFCl⁻ + I (X = Cl)", "ωB97M-V": 0.11, "PBE0-D3(BJ)": 0.38, "r²SCAN-D4": 0.28, "B2GP-PLYP-D3(BJ)": 0.22, "CCSD(T)": 0.15}, {"member": "e⁻ + CFBrI → CFBr⁻ + I (X = Br)", "ωB97M-V": -0.09, "PBE0-D3(BJ)": 0.16, "r²SCAN-D4": 0.05, "B2GP-PLYP-D3(BJ)": 0.02, "CCSD(T)": -0.05}], "agreement": {"margin": 0.05, "all methods": {"on_each_member's_sign": {"agree": 1, "disagree": 1}, "on_each_pair's_order": {"agree": 1, "disagree": 0}}, "PBE0-D3(BJ) against ωB97M-V": {"on_each_member's_sign": {"agree": 1, "disagree": 1}, "on_each_pair's_order": {"agree": 1, "disagree": 0}, "mean_difference": 0.26, "mean_absolute_difference_as_percent_of_the_mean_size": 260.0, "mean_absolute_difference_in_changes_between_members_as_percent_of_their_mean_size": 10.0}, "r²SCAN-D4 against ωB97M-V": {"on_each_member's_sign": {"agree": 1, "disagree": 0, "too_close_to_tell": 1}, "on_each_pair's_order": {"agree": 1, "disagree": 0}, "mean_difference": 0.155, "mean_absolute_difference_as_percent_of_the_mean_size": 155.0, "mean_absolute_difference_in_changes_between_members_as_percent_of_their_mean_size": 15.0}, "B2GP-PLYP-D3(BJ) against ωB97M-V": {"on_each_member's_sign": {"agree": 1, "disagree": 0, "too_close_to_tell": 1}, "on_each_pair's_order": {"agree": 1, "disagree": 0}, "mean_difference": 0.11, "mean_absolute_difference_as_percent_of_the_mean_size": 110.0, "mean_absolute_difference_in_changes_between_members_as_percent_of_their_mean_size": 0.0}, "CCSD(T) against ωB97M-V": {"on_each_member's_sign": {"agree": 1, "disagree": 0, "too_close_to_tell": 1}, "on_each_pair's_order": {"agree": 1, "disagree": 0}, "mean_difference": 0.04, "mean_absolute_difference_as_percent_of_the_mean_size": 40.0, "mean_absolute_difference_in_changes_between_members_as_percent_of_their_mean_size": 0.0}}}]}